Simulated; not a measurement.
{"formula": "CrMnCo4", "space_group": "C2/m", "property": "electric field gradients and quadrupole couplings", "method": {"name": "r²SCAN", "program": "dft", "known_error": "In our tests on 74 crystals, none a known magnet or with a U, 83 quadrupole couplings lay typically 10% from the measured ones, but small ones can be far off, and in four salts with nearly degenerate d orbitals Fe's Mössbauer splittings were mostly 1.6 to 3 times too large."}, "notes": ["The gradients are for atoms at rest. Vzz is the tensor's principal value of largest size. A coupling is the size of eQVzz/h, for the isotope's tabulated quadrupole moment Q (Stone, IAEA, INDC(NDS)-0833, 2021). A site's number counts its element's sites in the structure's order.", "The gradients are those of the magnetic state, whose order, uneven filling of the orbitals or slight distortion can give a site a gradient or an asymmetry that the structure's symmetry forbids. Where it makes a site's atoms differ, the largest is given. An NQR line leaves out the hyperfine field of that order, which would split it.", "The remaining notes are on the crystal's structure and ground state.", "r²SCAN puts the magnetic metals Cr, Fe and Co too low in energy beside many of their compounds, so one that has been made can seem unstable, most of all where that element is among its competing phases.", "r²SCAN can give a metal moments that are too large, or that the real one lacks, and can choose the wrong order."], "caution": "Some of these results are doubtful; see the notes after them.", "values": {"sites": {"Cr": {"Vzz_1e21_V_per_m2": 1.36, "asymmetry": 0.13, "isotope": "53Cr", "quadrupole_coupling_size_MHz": 4.93, "highest_NQR_line_MHz": 2.47}, "Mn": {"Vzz_1e21_V_per_m2": 3.72, "asymmetry": 0.21, "isotope": "55Mn", "quadrupole_coupling_size_MHz": 29.7, "highest_NQR_line_MHz": 8.84}, "Co1": {"Vzz_1e21_V_per_m2": -2.21, "asymmetry": 0.67, "Vzz_axis": "along b", "isotope": "59Co", "quadrupole_coupling_size_MHz": 22.4, "highest_NQR_line_MHz": 4.57}, "Co2": {"Vzz_1e21_V_per_m2": 2.17, "asymmetry": 0.07, "Vzz_axis": "at 53° to its shortest bond (to Co)", "isotope": "59Co", "quadrupole_coupling_size_MHz": 22.1, "highest_NQR_line_MHz": 4.73}}}, "structure": {"cell": {"a": 7.623, "b": 3.803, "c": 4.925, "beta": 101.31}, "sites": [["Cr", "2a", 0, 0, 0], ["Mn", "2c", 0, 0, 0.5], ["Co", "4i", 0.3228, 0, 0.1764], ["Co", "4i", 0.3377, 0, 0.6781]], "relaxed_in": "r²SCAN", "starting_structure": "a calculated one from the Alexandria database"}, "ground_state": {"method": "r²SCAN", "program": "dft", "energy_above_hull_meV_per_atom": 159, "magnetic_order": "ferrimagnetic"}, "notes_on_the_results": {"notes": ["By Löwdin's projections, Co1's d orbitals hold 7.78 electrons, and dxy + dx²−y² − (dxz + dyz)/2 − dz² is −0.07, with z along the axis of Vzz; Co2's d orbitals hold 7.78 electrons, and dxy + dx²−y² − (dxz + dyz)/2 − dz² is +0.10, with z along the axis of Vzz. These counts move charge from anions to cations, so they compare only between sites with like neighbours, and to about 0.03 electron. A positive imbalance makes Vzz more positive, but uneven p orbitals, which aren't counted, often outweigh it.", "At Cr and Mn, a coarser mesh of k-points may change the gradient by up to a quarter, or by 0.04 × 10²¹ V/m² where it is small."]}, "run_times": {"this_property": ["r²SCAN single point with electric field gradients, 2 runs (6 atoms, spin-polarised): 84 s (3,136 k-points) and 2.6 min (6,534 k-points) on 16 vCPUs (AMD EPYC).", "r²SCAN single point (6 atoms, 1,352 k-points, spin-polarised): 46 s on 16 vCPUs (AMD EPYC).", "Together these used 77 vCPU-minutes."]}}